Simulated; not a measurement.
{"formula": "Ba3ThSe7", "space_group": "Imm2", "property": "relaxed structure and ground state", "method": {"name": "MS2", "program": "VASP 6.6.1", "in_general": "The crystal is relaxed with density functional theory in VASP, a plane-wave PAW code, using MS2, a meta-GGA functional, with spin. DFT starts from a learned potential's guess (PET-MAD or PET-OMat) where that lies near the starting structure, and from the starting structure too where the guess goes far. A few collinear magnetic orders are tried wherever a moment survives, and the relaxation keeps the starting symmetry unless such an order lowers it. All this is at 0 K, for perfectly ordered crystals, without zero-point energy, spin–orbit coupling, a Hubbard U or long-range dispersion forces. VASP gives the energies, forces and stresses, and our own optimiser moves the atoms and the cell, with the stress corrected for the finite cutoff. In our tests, runs on one structure settled in states up to 0.17 eV per atom apart, and volumes were up to 8% too small."}, "notes": ["Thorium has no stable isotope, so this crystal is radioactive."], "structure": {"cell": {"a": 5.816, "b": 12.51, "c": 9.562}, "sites": [["Ba", "2a", 0, 0, 0], ["Ba", "4d", 0, 0.2605, 0.2908], ["Th", "2b", 0, 0.5, 0.907], ["Se", "2a", 0, 0, 0.3481], ["Se", "4c", 0.2947, 0, 0.6971], ["Se", "4d", 0, 0.2677, 0.9481], ["Se", "4d", 0, 0.4048, 0.6132]], "relaxed_in": "MS2", "starting_structure": "a calculated one from the Materials Project", "before_relaxation": {"space_group": "Imm2", "cell": {"a": 5.867, "b": 12.618, "c": 9.625}, "sites": [["Ba", "2a", 0, 0, 0], ["Ba", "4d", 0, 0.2606, 0.2925], ["Th", "2b", 0, 0.5, 0.9085], ["Se", "2a", 0, 0, 0.35], ["Se", "4c", 0.2969, 0, 0.6985], ["Se", "4d", 0, 0.268, 0.9487], ["Se", "4d", 0, 0.4057, 0.614]]}}, "values": {"volume_Å3_per_atom": 31.62, "density_g_per_cm3": 5.71, "formation_energy_eV_per_atom": -1.775, "band_gap_eV": 1.3, "least_direct_gap_eV": 1.31, "magnetic_order": "none"}, "notes_on_the_results": {"notes": ["Relaxed Ba₃ThSe₇: space group Imm2, 11 atoms in the primitive cell, 31.62 Å³ per atom, 5.71 g/cm³", "Neighbours: Ba1 has 9 Se at 3.32 to 3.39 Å. Ba2 has 9 Se at 3.28 to 3.95 Å. Th has 8 Se at 2.93 to 3.05 Å. Se1 has 2 Th at 2.96 Å (158° apart) and 3 Ba (2 at 3.31 and 1 at 3.33 Å). Se2 has 1 Se at 2.39 Å, 1 Th at 3.02 Å and 3 Ba (2 at 3.35 and 1 at 3.37 Å). Se3 has 1 Th at 2.93 Å and 4 Ba (1 at 3.28, 2 at 3.29 and 1 at 3.39 Å). Se4 has 1 Se at 2.38 Å, 1 Th at 3.05 Å and 5 Ba (2 at 3.32, 1 at 3.57 and 2 at 3.95 Å).", "Formation energy: −1.775 eV per atom, from bcc Ba (space group Im-3m), fcc Th (space group Fm-3m) and trigonal Se (space group P3_121).", "Magnetism: no moments survive from a start with parallel spins.", "Band gap (MS2): 1.30 eV, indirect, from a point near k = (0.52, 0, 0) to the zone-boundary point k = (0.5, 0.5, 0). At their nearest, the two edges' k-points lie 0.25 Å⁻¹ apart. The least direct gap is 1.31 eV, at a point near k = (0.5, 0, 0). Here k is in the reciprocal axes of the conventional cell."]}, "run_times": {"this_calculation": ["VASP, MS2 single point, 2 runs (11 atoms): 3.5 min (24 k-points, spin-polarised, light settings) and 3.7 min (72 k-points) on 4 vCPUs.", "The learned potential PET-OMat, finite-difference Hessian to precondition DFT's relaxation (11 atoms): 11 s on 4 vCPUs (Intel Xeon).", "VASP, MS2 relaxation (11 atoms, 24 k-points, 4 steps): 2.8 min on 16 vCPUs (Intel Xeon).", "VASP, MS2 single point with band energies (11 atoms, 32 k-points, bands at 79 k-points): 12 min on 4 vCPUs (AMD EPYC).", "Together these used 2.1 vCPU-hours."]}}